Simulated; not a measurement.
{"formula": "Ba2SrCaSb2O", "space_group": "Immm", "property": "Seebeck coefficient against doping and temperature", "of": {"carriers": "holes"}, "method": {"name": "Boltzmann equation at a constant relaxation time, on HSE06's bands with spin–orbit coupling, as our own script fitted them to its levels and r²SCAN's", "program": "The DFT code and BoltzTraP2 26.3.1", "known_error": "In our tests on 16 doped crystals with gaps under 1 eV in r²SCAN, it missed 66 measured coefficients by 20 μV/K in the median, and nine in ten by under 70. Our checks add no k-points between the lines that a note describes, so a value can occasionally be off by several times what they show, above all where many bands cross near an edge, as in a supercell."}, "notes": ["Each mass is that of one parabolic band with as many holes and the same conductivity or Seebeck coefficient. Those are of the holes alone, and count the undoped crystal's own among them.", "While one sign of carrier conducts, the coefficient depends on how the relaxation time changes with energy, and not on its length. The second set of values has scattering in proportion to the density of states, which in doped crystals missed measurements by more, nearly always falling short, and sometimes had the wrong sign.", "The highest power factor is sought among the dopings of 10¹⁷ to 10²¹ per cm³ that give the coefficient the carriers' own sign, and leave the Fermi level within 0.5 eV of the gap.", "Doping only moves the Fermi level in the static crystal's bands, which is crude at 10²¹ per cm³. Phonon drag and polarons are left out, and whether the crystal can be so doped or so heated isn't calculated.", "The remaining notes are on the crystal's structure and ground state.", "Without spin–orbit coupling, a narrow gap in r²SCAN+rVV10 of a compound of Sb, Te, Hg or Tl can be too wide as well as too narrow.", "With spin–orbit coupling a gap in r²SCAN+rVV10 is usually too narrow, so it needn't be nearer the real one than the gap without."], "caution": "Some of these results are doubtful; see the notes after them.", "structure": {"cell": {"a": 4.924, "b": 5.021, "c": 17.775}, "sites": [["Ba", "4i", 0, 0, 0.3338], ["Sr", "2b", 0, 0.5, 0.5], ["Ca", "2d", 0.5, 0, 0.5], ["Sb", "4i", 0, 0, 0.1302], ["O", "2c", 0.5, 0.5, 0]], "relaxed_in": "r²SCAN+rVV10", "starting_structure": "a calculated one from the Open Quantum Materials Database"}, "values": {"net_doping_per_cm3": [1e+18, 1e+19, 1e+20, 1e+21], "seebeck_coefficient_microvolt_per_K": {"300 K": [376, 192, 59, null], "600 K": [472, 278, 105, 39], "900 K": [446, 328, 146, 60]}, "seebeck_coefficient_with_scattering_by_density_of_states_microvolt_per_K": {"300 K": [312, 132, 36, null], "600 K": [409, 218, 64, -43], "900 K": [337, 268, 91, -46]}, "seebeck_coefficient_by_axis_microvolt_per_K": {"a": {"300 K": [379, 195, 61, null], "600 K": [475, 281, 106, 29], "900 K": [467, 328, 143, 49]}, "b": {"300 K": [372, 188, 56, null], "600 K": [468, 274, 105, 53], "900 K": [417, 329, 153, 75]}, "c": {"300 K": [345, 153, null, null], "600 K": [413, 218, null, 44], "900 K": [198, 294, null, 80]}}, "conductivity_over_relaxation_time_1e18_per_ohm_m_s": {"300 K": [0.12, 1.1, 8.8, null], "600 K": [0.098, 0.95, 7.9, 29], "900 K": [0.091, 0.8, 6.8, 28]}, "conductivity_over_relaxation_time_by_axis_1e18_per_ohm_m_s": {"a": {"300 K": [0.22, 2.1, 18, null], "600 K": [0.19, 1.9, 16, 48], "900 K": [0.18, 1.6, 14, 48]}, "b": {"300 K": [0.12, 1.1, 8.3, null], "600 K": [0.095, 0.93, 7.5, 36], "900 K": [0.091, 0.78, 6.6, 34]}, "c": {"300 K": [0.0094, 0.083, null, null], "600 K": [0.0054, 0.05, null, 2.8], "900 K": [0.005, 0.034, null, 2.3]}}, "undoped_seebeck_coefficient_microvolt_per_K": {"600 K": -44, "900 K": -46}, "undoped_seebeck_coefficient_with_scattering_by_density_of_states_microvolt_per_K": {"600 K": -280, "900 K": -205}, "undoped_seebeck_coefficient_by_axis_microvolt_per_K": {"a": {"600 K": 101, "900 K": 66}, "b": {"600 K": -186, "900 K": -156}, "c": {"600 K": -531, "900 K": -420}}, "undoped_conductivity_over_relaxation_time_1e18_per_ohm_m_s": {"600 K": 0.0022, "900 K": 0.044}, "undoped_conductivity_over_relaxation_time_by_axis_1e18_per_ohm_m_s": {"a": {"600 K": 0.0036, "900 K": 0.072}, "b": {"600 K": 0.0026, "900 K": 0.053}, "c": {"600 K": 0.00032, "900 K": 0.0062}}, "undoped_carriers_of_each_sign_per_cm3": {"600 K": 1e+16, "900 K": 2.4e+17}, "fermi_level_below_the_valence_band_top_eV": {"300 K": [-0.05, 0.03, 0.16, null], "600 K": [-0.16, -0.03, 0.14, 0.5], "900 K": [-0.29, -0.11, 0.11, 0.47]}, "conductivity_mass_in_electron_masses": {"300 K": [0.24, 0.25, 0.32, null], "600 K": [0.29, 0.3, 0.36, 0.98], "900 K": [0.35, 0.35, 0.41, 1.0]}, "seebeck_mass_in_electron_masses": {"300 K": [0.4, 0.42, 0.43, null], "600 K": [0.42, 0.43, 0.41, 0.65], "900 K": [0.43, 0.43, 0.42, 0.68]}, "highest_power_factor_over_relaxation_time_1e10_W_per_m_K2_s": {"300 K": 4.6, "600 K": 10, "900 K": 15}, "doping_at_that_power_factor_per_cm3": {"300 K": 3e+19, "600 K": 4e+19, "900 K": 7e+19}, "seebeck_coefficient_at_that_power_factor_microvolt_per_K": {"300 K": 130, "600 K": 161, "900 K": 168}, "gap_of_these_bands_eV": 0.76}, "ground_state": {"method": "r²SCAN+rVV10", "program": "dft", "energy_above_hull_meV_per_atom": 9, "magnetic_order": "none"}, "notes_on_the_results": {"notes": ["The bands are r²SCAN's, corrected by a fit to HSE06's own levels at 49 k-points. Near the edges the fit misses a point that is left out of it by about 1 meV, on average.", "The bands have a gap of 0.76 eV, against a gap of 0.56 eV in r²SCAN with spin–orbit coupling. HSE06 was made self-consistent on a thin k-mesh, which can widen a narrow gap by about 0.05 eV.", "Within 0.3 eV of their top, the valence bands have maxima at the zone-boundary point k = (0, 0, 1) (one valley). Here k is in the reciprocal axes of the conventional cell. Valleys with a barrier of under 15 meV between them count as one. Where two bands cross, the interpolation can make the crossing look like a valley.", "The sums count the calculated bands' states within 1.2 eV of the band edges, with BoltzTraP2's limit on the Fermi function's argument (fd._FD_XMAX) set to 60. For the second set, our script finds the mean squared velocity at each energy in bins of 0.005 meV, on up to eight randomly shifted k-meshes.", "BoltzTraP2 interpolated the bands from 195 k-points that symmetry leaves distinct, and misses further points near the edges by about 1 meV. The crystal's lattice planes lie up to 8.9 Å apart, so each k-point near a band edge was put on a line of 16 across the zone, at right angles to those planes. As a check, the sums were repeated with lines of half as many, and with a Fourier series that is smoother from one line to the next, each time with other random shifts. That changes the given tables of Seebeck coefficients and conductivities by 4% or less, with a coefficient's size taken as at least 86 μV/K and at most 500. The values along an axis are null wherever it conducts under 2% as well as the best, since the fit's errors of a few meV can exceed the bands' own dispersion along it.", "The undoped crystal's own electrons and holes change the coefficient by 10 μV/K or more up to 10¹⁸ per cm³ at 900 K, and the second set's often at heavier doping and lower temperature too. Those values hang on the gap, and on giving electrons and holes the same relaxation time.", "The undoped values hang on the gap, and the coefficient above all on the assumption that electrons and holes have the same relaxation time. At 600 K they hold only for a perfect crystal, since a real one's defects can outnumber so few carriers. At 300 K so few carriers cross the gap that they aren't given.", "A Seebeck coefficient is also null where the Fermi level would lie over 0.5 eV beyond the gap, which wasn't calculated.", "The values without an axis are for grains of all orientations side by side. It can conduct under 5% as well along c as it does at best, so the coefficient there is of little use, and a few carriers of the other sign can set it."]}, "run_times": {"this_property": ["r²SCAN single point, 2 runs (7 atoms): 9 s (48 k-points) and 17 s (240 k-points) on 4 vCPUs (AMD EPYC).", "r²SCAN single point with band energies, 2 runs (7 atoms, 100 k-points): 12 s (bands at 4 k-points) and 22 s (bands at 98 k-points) on 4 vCPUs (AMD EPYC).", "r²SCAN+SOC single point with band energies, 5 runs (7 atoms, 120 k-points): from 7 s (bands at 10 k-points) to 16 s (bands at 48 k-points) on 16 vCPUs, summing to 54 s.", "Gaussian-process model of a hybrid's correction to the bands, 3 runs: 1 s each on 4 vCPUs (Intel Xeon), summing to 3 s.", "HSE06+SOC single point with band energies, 2 runs (7 atoms, 25 k-points, light settings): 49 s (bands at 18 k-points) and 73 s (bands at 22 k-points) on 16 vCPUs (AMD EPYC).", "r²SCAN+SOC single point with band energies (7 atoms, 120 k-points, bands at 109 k-points): 1.8 min on 16 vCPUs (Intel Xeon).", "BoltzTraP2, band interpolation and Boltzmann transport, 3 runs (7 atoms, 7 bands): from 23 s to 25 s (both of those: 195 irreducible k-points) on 4 vCPUs (AMD EPYC), summing to 72 s.", "BoltzTraP2, band interpolation and search for valleys (7 atoms, 7 bands, 92 irreducible k-points): 12 s on 4 vCPUs (AMD EPYC).", "Together these used 85 vCPU-minutes."]}}